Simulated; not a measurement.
{"material": "amorphous SiO₂/largely crystalline HfO₂ with an oxide layer of 50% Lu and 50% Nd", "family": "dipole layers between amorphous silica and largely crystalline hafnia", "design": {"dopant": "Lu", "codopant": "Nd", "share": 50}, "added_cations_1e14_per_cm2": {"Lu": 3.63, "Nd": 3.63}, "method": "Learned potentials made this structure. NEP89 quenched the two films, and PET-MAD relaxed them, and then, with every mass set to 25 u, melted the middle of the stack at 5000 K, held it at 3200 K for 4.5 ps, cooled it to 1400 K in 9 ps and then to 100 K, and relaxed it. r²SCAN in our DFT code at 500 eV (PAW, Γ point, dipole correction) then relaxed it for up to 12 steps, towards 0.12 eV/Å. Atoms tagged 0 stayed where the potentials put them, and those tagged 2 moved as one body. The undoped stacks' and crystalline oxides' values were calculated beforehand in our DFT code, with the same PAW files. A threshold shift is the vacuum step of a blank, which is the same stack with a layer of HfO₂, less this stack's. The learned potential is poor for open 4f shells, so it melted La in place of Nd, and only the DFT relaxation tells the two apart. There Nd is trivalent, with its 4f electrons held in the core, so their levels are left out of the gap.", "check_against_measurements": "This method missed its check: for six elements, differences between mean shifts were 0.32 V off, where 0.25 was allowed and predicting no change gives 0.44. That supports a large change's direction, and not its size. The other quantities are unchecked. No measured shift was compared for Lu. No measured shift was compared for Nd.", "limits": "There is no silicon channel, gate metal or fixed charge, and the layer was put at the interface by hand. The potentials have no explicit long-range electrostatics. PET-MAD's energies favour large dipoles more than r²SCAN's do, so it probably exaggerates differences between layers. The slab's free faces can set its gap. The melt's height is fixed by an assumed volume for each oxide, which the added thickness mostly repeats.", "note": "This is one small glass. Its step scatters from glass to glass by 0.6 to 1.2 V, depending on the layer, so only the mean of many is a prediction. A state's shares are as our DFT code divides it among the atoms, and another division would give other shares.", "caution": "Some of these results are doubtful; see the notes after them.", "zero_of_the_shifts": "The blank only adds HfO₂ to HfO₂, which should shift nothing, yet its vacuum step lies 0.26 ± 0.05 V from that of the stack with no layer, for an unknown cause. So the zero of these shifts is unsure by about that much, and those from the blank were mostly more negative than the measured ones.", "threshold_shift_of_all_cells_V": {"mean": -0.295, "standard_error": 0.064, "cells": 128, "mean_from_the_stack_with_no_layer": -0.03}, "r2SCAN": {"vacuum_step_hafnia_less_silica_eV": -2.074, "slab_gap_eV": 3.878, "highest_filled_state_shares": {"O": 0.94, "Si": 0.03, "Hf": 0.0, "Nd": 0.02, "Lu": 0.01}, "lowest_empty_state_shares": {"O": 0.42, "Si": 0.0, "Hf": 0.58, "Nd": 0.0, "Lu": 0.0}, "threshold_shift_V": 0.983, "largest_force_left_eV_per_angstrom": 0.055, "dopants": {"Lu": {"effective_coordination_number": 5.42, "oxygen_bond_angstrom": 2.211, "share_of_its_oxygens_on_Si": 0.5, "share_of_its_oxygens_on_Hf": 0.55}, "Nd": {"effective_coordination_number": 5.02, "oxygen_bond_angstrom": 2.353, "share_of_its_oxygens_on_Si": 0.33, "share_of_its_oxygens_on_Hf": 0.61}}, "Si_O_Si_bridges": 41, "oxygens_on_one_Si": 14, "O_O_bonds": 0}, "structure_from_the_learned_potentials": {"cell_angstrom": [10.5, 10.5, 29.0], "elements": "O O O Si O O Si Si O O O O O O Si O O Si Si O O O Si O O Si Si Si Si O O O Si Si O O O O O O O O O Si O Si O O O O O O Si Si Si O Si O Si O Si O O Si O Si Si O O O O O O O Hf Hf O O O Hf O O O Hf O Hf Hf O O O O Hf O Hf O O Hf O Hf O Hf O O Hf O Hf O O O O O O Hf O O O O Hf Hf Hf O O O O O Hf O Hf O O O Hf Hf Hf O O Hf O Hf O O O O O O O O O Nd O Lu O Lu O O O Lu Lu O O Nd Nd O Nd", "tags": "01010100010011000111100111110000001010000111001100110011100000001111001121211112211112222111111121111222212212222111221122211112121121122122112111111111111111111111", "positions_angstrom": [[1.491, 1.993, 8.729], [3.655, 1.667, 10.095], [9.067, 2.102, 5.223], [2.95, 0.983, 11.394], [9.126, 8.83, 7.381], [0.648, 7.324, 14.892], [10.117, 4.784, 8.105], [3.852, 3.66, 6.392], [1.049, 8.034, 7.448], [5.146, 8.599, 9.94], [8.272, 7.332, 5.38], [5.706, 0.946, 7.95], [7.28, 2.051, 9.804], [0.341, 10.137, 8.867], [5.2, 6.271, 7.007], [8.322, 10.027, 5.186], [3.523, 3.583, 7.952], [0.596, 1.01, 9.654], [2.791, 8.44, 11.693], [7.063, 3.917, 16.055], [7.458, 7.662, 10.655], [2.605, 4.09, 5.48], [10.39, 8.672, 8.383], [1.399, 0.695, 11.032], [10.196, 7.135, 19.11], [9.966, 4.72, 11.266], [6.548, 9.035, 10.581], [7.931, 5.241, 16.265], [1.323, 4.971, 5.854], [8.034, 4.657, 5.577], [4.728, 7.453, 6.001], [4.507, 6.543, 8.454], [7.152, 0.854, 8.701], [3.943, 8.838, 6.297], [2.692, 7.864, 10.154], [4.949, 4.838, 6.302], [9.276, 6.182, 11.575], [9.481, 3.463, 7.401], [6.614, 1.457, 5.504], [8.233, 0.871, 7.482], [0.058, 4.29, 5.115], [7.326, 9.977, 9.519], [3.473, 9.958, 11.791], [3.96, 7.94, 9.103], [1.112, 4.947, 7.482], [1.286, 8.006, 5.835], [0.612, 4.579, 12.364], [8.216, 1.347, 12.296], [4.82, 10.1, 5.87], [6.773, 6.34, 7.268], [10.282, 4.731, 9.682], [10.02, 7.815, 9.688], [9.26, 3.594, 5.784], [5.319, 1.043, 6.36], [2.82, 2.876, 9.249], [1.405, 8.423, 12.539], [8.445, 2.17, 10.968], [9.29, 6.03, 7.465], [9.034, 8.709, 5.756], [0.013, 8.662, 5.107], [8.076, 6.075, 6.384], [2.578, 8.879, 5.446], [1.52, 6.485, 5.357], [8.101, 0.973, 5.859], [3.11, 1.887, 12.725], [1.204, 8.694, 14.172], [9.073, 7.691, 10.98], [3.905, 7.527, 12.415], [3.565, 8.89, 7.876], [4.25, 2.17, 5.964], [2.64, 4.019, 10.338], [9.238, 8.673, 12.202], [6.881, 5.258, 23.187], [2.848, 5.415, 14.176], [4.169, 5.495, 23.287], [2.03, 8.491, 19.312], [7.513, 0.141, 15.394], [0.818, 9.88, 19.927], [0.95, 5.325, 16.771], [4.286, 1.592, 23.326], [8.193, 0.143, 23.329], [6.358, 9.691, 12.028], [9.209, 10.395, 18.399], [10.383, 6.966, 16.83], [10.092, 3.557, 19.036], [6.951, 7.185, 22.5], [1.387, 3.451, 21.718], [5.248, 7.208, 23.72], [10.467, 3.375, 23.306], [1.099, 8.61, 17.413], [7.345, 8.127, 18.997], [0.112, 10.361, 16.637], [5.127, 3.505, 19.848], [3.829, 9.824, 16.451], [8.306, 1.152, 20.868], [3.557, 9.342, 18.43], [9.544, 8.965, 23.122], [2.275, 3.858, 19.97], [3.838, 5.139, 19.54], [7.001, 8.409, 14.121], [9.114, 5.172, 19.624], [8.01, 7.943, 23.893], [8.296, 6.068, 21.356], [9.159, 4.994, 22.88], [5.676, 1.841, 21.893], [5.506, 1.796, 18.966], [2.7, 2.001, 22.244], [4.879, 5.282, 21.472], [6.918, 6.509, 16.002], [2.315, 4.907, 22.724], [2.964, 10.384, 23.486], [8.468, 8.898, 21.411], [6.371, 3.763, 21.738], [4.547, 3.071, 15.059], [3.205, 9.286, 21.1], [1.583, 3.076, 15.201], [10.242, 6.654, 23.366], [4.159, 8.821, 22.956], [5.441, 8.713, 19.248], [7.027, 8.703, 16.137], [4.616, 3.542, 23.801], [5.477, 10.402, 23.446], [8.004, 3.182, 22.785], [5.822, 0.135, 19.992], [5.594, 5.375, 13.363], [8.97, 1.868, 18.972], [7.739, 3.82, 20.171], [9.37, 1.686, 22.663], [3.638, 4.657, 17.663], [0.191, 0.237, 23.274], [2.241, 6.666, 20.183], [9.105, 8.78, 19.47], [6.813, 0.002, 21.82], [3.072, 1.878, 14.722], [2.091, 0.589, 16.362], [2.862, 7.235, 23.182], [1.673, 0.105, 21.753], [4.72, 6.905, 19.108], [1.279, 6.712, 21.975], [5.784, 8.656, 21.553], [0.342, 1.741, 21.167], [0.026, 5.059, 21.271], [0.821, 8.681, 22.089], [2.682, 9.149, 14.675], [8.707, 5.601, 17.663], [0.088, 9.878, 14.608], [4.666, 0.405, 14.907], [9.747, 1.721, 10.111], [7.518, 6.277, 13.359], [9.025, 8.502, 16.613], [4.897, 9.067, 13.595], [9.136, 5.492, 15.167], [8.297, 10.111, 13.384], [5.813, 9.661, 17.436], [4.496, 1.486, 17.353], [7.214, 1.985, 18.014], [6.23, 1.859, 15.897], [0.85, 4.968, 14.506], [8.678, 3.727, 11.444], [10.23, 1.72, 17.244], [1.588, 3.261, 17.615], [3.572, 5.047, 12.132], [4.859, 8.213, 15.638], [4.613, 5.45, 15.645]]}, "structure_after_r2SCAN": {"cell_angstrom": [10.5, 10.5, 29.0], "elements": "O O O Si O O Si Si O O O O O O Si O O Si Si O O O Si O O Si Si Si Si O O O Si Si O O O O O O O O O Si O Si O O O O O O Si Si Si O Si O Si O Si O O Si O Si Si O O O O O O O Hf Hf O O O Hf O O O Hf O Hf Hf O O O O Hf O Hf O O Hf O Hf O Hf O O Hf O Hf O O O O O O Hf O O O O Hf Hf Hf O O O O O Hf O Hf O O O Hf Hf Hf O O Hf O Hf O O O O O O O O O Nd O Lu O Lu O O O Lu Lu O O Nd Nd O Nd", "tags": "01010100010011000111100111110000001010000111001100110011100000001111001121211112211112222111111121111222212212222111221122211112121121122122112111111111111111111111", "positions_angstrom": [[1.491, 1.993, 8.729], [3.678, 1.519, 10.006], [9.067, 2.102, 5.223], [2.99, 0.847, 11.321], [9.126, 8.83, 7.381], [0.587, 6.897, 14.762], [10.117, 4.784, 8.105], [3.852, 3.66, 6.392], [1.049, 8.034, 7.448], [5.155, 8.558, 9.943], [8.272, 7.332, 5.38], [5.706, 0.946, 7.95], [7.293, 2.019, 9.837], [0.273, 10.144, 8.902], [5.2, 6.271, 7.007], [8.322, 10.027, 5.186], [3.523, 3.583, 7.952], [0.589, 1.018, 9.669], [2.756, 8.288, 11.632], [7.044, 3.472, 15.925], [7.501, 7.587, 10.598], [2.605, 4.09, 5.48], [10.39, 8.672, 8.383], [1.419, 0.637, 11.013], [10.244, 6.58, 19.003], [9.956, 4.693, 11.255], [6.596, 8.961, 10.517], [7.938, 4.778, 16.103], [1.323, 4.971, 5.854], [8.034, 4.657, 5.577], [4.728, 7.453, 6.001], [4.507, 6.543, 8.454], [7.152, 0.854, 8.701], [3.943, 8.838, 6.297], [2.652, 7.834, 10.072], [4.949, 4.838, 6.302], [9.359, 6.196, 11.631], [9.481, 3.463, 7.401], [6.614, 1.457, 5.504], [8.233, 0.871, 7.482], [0.058, 4.29, 5.115], [7.33, 9.946, 9.473], [3.435, 9.799, 11.782], [3.958, 7.93, 9.087], [1.112, 4.947, 7.482], [1.286, 8.006, 5.835], [0.606, 4.4, 12.305], [8.211, 1.343, 12.354], [4.82, 10.1, 5.87], [6.773, 6.34, 7.268], [10.25, 4.713, 9.682], [10.049, 7.688, 9.601], [9.26, 3.594, 5.784], [5.319, 1.043, 6.36], [2.859, 2.802, 9.233], [1.392, 8.142, 12.489], [8.439, 2.166, 11.016], [9.29, 6.03, 7.465], [9.034, 8.709, 5.756], [0.013, 8.662, 5.107], [8.076, 6.075, 6.384], [2.578, 8.879, 5.446], [1.52, 6.485, 5.357], [8.101, 0.973, 5.859], [3.209, 1.743, 12.641], [1.18, 8.29, 14.125], [9.122, 7.658, 10.908], [3.888, 7.322, 12.272], [3.565, 8.89, 7.876], [4.25, 2.17, 5.964], [2.704, 3.894, 10.363], [9.375, 8.849, 11.892], [6.915, 4.611, 22.998], [2.874, 5.086, 14.193], [4.203, 4.848, 23.098], [2.031, 7.85, 19.144], [7.475, -0.304, 15.27], [0.925, 9.323, 19.749], [0.9, 4.837, 16.682], [4.32, 0.945, 23.138], [8.227, -0.503, 23.14], [6.424, 9.605, 11.982], [9.31, 9.925, 18.331], [10.377, 6.501, 16.693], [10.148, 3.035, 18.867], [6.985, 6.538, 22.312], [1.421, 2.804, 21.529], [5.282, 6.561, 23.531], [10.501, 2.728, 23.117], [1.072, 8.087, 17.293], [7.341, 7.505, 18.903], [0.174, 9.943, 16.579], [5.178, 2.863, 19.659], [3.852, 9.375, 16.327], [8.303, 0.534, 20.698], [3.565, 8.616, 18.199], [9.578, 8.319, 22.933], [2.305, 3.196, 19.77], [3.868, 4.49, 19.34], [7.151, 7.99, 13.88], [9.152, 4.62, 19.442], [8.044, 7.296, 23.705], [8.33, 5.421, 21.167], [9.193, 4.348, 22.692], [5.71, 1.195, 21.705], [5.523, 1.135, 18.812], [2.734, 1.355, 22.056], [4.913, 4.635, 21.283], [6.936, 6.046, 15.777], [2.349, 4.261, 22.535], [2.998, 9.737, 23.297], [8.502, 8.252, 21.223], [6.405, 3.117, 21.55], [4.587, 2.679, 15.008], [3.256, 8.628, 20.907], [1.592, 2.615, 15.083], [10.276, 6.008, 23.178], [4.193, 8.175, 22.767], [5.436, 8.064, 19.085], [7.051, 8.257, 15.94], [4.65, 2.896, 23.612], [5.511, 9.756, 23.258], [8.038, 2.535, 22.596], [5.795, -0.515, 19.846], [5.586, 4.999, 13.238], [8.96, 1.384, 18.84], [7.819, 3.169, 19.972], [9.404, 1.04, 22.474], [3.628, 4.053, 17.464], [0.225, -0.41, 23.085], [2.289, 6.01, 20.003], [9.091, 8.214, 19.237], [6.847, -0.645, 21.632], [3.141, 1.511, 14.599], [2.094, 0.162, 16.37], [2.896, 6.588, 22.993], [1.707, -0.541, 21.564], [4.79, 6.226, 18.894], [1.313, 6.066, 21.786], [5.818, 8.009, 21.364], [0.349, 1.117, 20.978], [0.06, 4.421, 21.095], [0.855, 8.035, 21.901], [2.646, 8.701, 14.68], [8.68, 5.109, 17.51], [0.064, 9.457, 14.578], [4.641, 0.002, 14.738], [9.783, 1.781, 10.194], [7.568, 5.825, 13.276], [8.96, 7.99, 16.666], [5.013, 8.737, 13.451], [9.126, 4.999, 14.985], [8.303, 9.954, 13.245], [5.857, 9.1, 17.329], [4.512, 0.89, 17.197], [7.202, 1.405, 17.851], [6.251, 1.43, 15.772], [0.895, 4.525, 14.439], [8.602, 3.767, 11.468], [10.152, 1.284, 17.056], [1.54, 2.77, 17.457], [3.607, 4.942, 12.121], [4.961, 7.818, 15.412], [4.691, 4.975, 15.541]]}, "notes_on_the_results": {"known_limit": "Where our DFT code holds a lanthanide's 4f shell in the core, it uses pslibrary's PAW files with an added f projector. That projector was set by agreement with VASP, so a repeat in VASP isn't wholly independent. "}, "run_times": ["melt and quench of 2 cells with the learned potential PET-MAD, 64 runs (164 atoms): 2,451 to 6,297 s each on 4 vCPUs (AMD EPYC, Intel Xeon).", "r²SCAN relaxation in our DFT code, 128 runs (164 atoms): 128 to 1,250 s each on 16 vCPUs (AMD EPYC, Intel Xeon).", "HSE06 single point in our DFT code, 4 runs (164 atoms): 422 to 1,020 s each on 16 vCPUs (AMD EPYC, Intel Xeon)."]}